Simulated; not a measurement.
{"formula": "Cu3Fe(PO4)4", "space_group": "Pm", "property": "Bader charges", "method": {"name": "r²SCAN+U (U = 3 eV on Cu and 2.5 eV on Fe), with Bader's analysis of the density", "program": "our DFT code", "known_error": "In our tests on over 100 crystals, our DFT code's and VASP's mean charges of an element differed by 0.01 e in the median, and by about 0.3 e at most, in perchlorates, where our DFT code's match a calculation with all the electrons."}, "notes": ["Sites are numbered by element in the order of the structure's list, and are given only where an element's atoms differ by 0.05 e or more.", "A Bader charge is not an oxidation state: in a salt it's usually smaller, and in an alloy it also counts how the atoms share the space.", "Our own script averages the atoms' charges, and gives any maximum of the density on a bond between two like atoms of a non-metal or metalloid to those atoms.", "Electrons between the atoms, as in an electride, count as an atom's unless the density has a maximum there.", "The remaining notes are on the crystal's structure and ground state.", "r²SCAN+U can choose the wrong magnetic order, or give one to a crystal that really has none."], "caution": "The crystal's structure or ground state is in some doubt; see the notes after the results.", "values": {"mean_charges_e": {"Cu": 1.4, "Fe": 2.04, "P": 3.87, "O": -1.36}, "charges_of_unlike_sites_e": {"O1": -1.31, "O2": -1.32, "O3": -1.36, "O4": -1.3, "O5": -1.43, "O6": -1.35, "O7": -1.49, "O8": -1.3, "O9": -1.31, "O10": -1.36, "O11": -1.33, "O12": -1.44}, "mean_basin_volumes_Å3": {"Cu": 10.1, "Fe": 8.1, "P": 2.8, "O": 15.0}}, "structure": {"cell": {"a": 5.05, "b": 5.94, "c": 9.917, "beta": 92.65}, "sites": [["Cu", "1a", 0, 0, 0], ["Cu", "1a", 0.2377, 0, 0.4976], ["Cu", "1b", 0.5039, 0.5, 0.8794], ["Fe", "1b", 0.8413, 0.5, 0.4015], ["P", "1a", 0.4245, 0, 0.8035], ["P", "1a", 0.8046, 0, 0.2933], ["P", "1b", 0.3237, 0.5, 0.5818], ["P", "1b", 0.9529, 0.5, 0.0802], ["O", "1a", 0.1078, 0, 0.3235], ["O", "1a", 0.1276, 0, 0.8286], ["O", "1a", 0.4546, 0, 0.6501], ["O", "1a", 0.7715, 0, 0.1378], ["O", "1b", 0.012, 0.5, 0.2318], ["O", "1b", 0.2718, 0.5, 0.7326], ["O", "1b", 0.6147, 0.5, 0.5578], ["O", "1b", 0.6507, 0.5, 0.0528], ["O", "2c", 0.0897, 0.3, 0.0126], ["O", "2c", 0.1576, 0.3082, 0.509], ["O", "2c", 0.5787, 0.1984, 0.8692], ["O", "2c", 0.6746, 0.2087, 0.3529]], "relaxed_in": "r²SCAN+U (U = 3 eV on Cu and 2.5 eV on Fe)", "starting_structure": "a calculated one from the Materials Project"}, "ground_state": {"method": "r²SCAN+U", "program": "our DFT code", "energy_above_hull_meV_per_atom": 130, "magnetic_order": "ferromagnetic", "kind_of_order_is_decided_in_this_method": false}, "notes_on_the_results": {"notes": ["The basins leave out 2% of the cell, where the density is under 0.001 electrons per bohr³.", "The remaining notes are on the crystal's structure and ground state.", "The magnetic order is undecided, since the lowest states are too close to rank with confidence.", "The crystal comes out as a metal with its U, which suits insulators: a U favours moments, and an order of charges or orbitals that would open a gap can be missed."]}, "run_times": {"this_property": ["Our DFT code, r²SCAN+U single point with Bader charges (24 atoms, 300 k-points, spin-polarised): 3.4 min on 16 vCPUs (AMD EPYC)."]}}